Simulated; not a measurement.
{"formula": "SrTeSe3", "space_group": "Pnma", "property": "electronic permittivity and Born charges", "method": {"name": "HSE06 perturbation theory, with the ions held, on the structure from r²SCAN+rVV10", "program": "dft", "known_error": "In our tests of HSE06 on 19 crystals without moments, the electronic permittivity was typically 2% from the measured one, and at worst 35% too low."}, "notes": ["The remaining notes are on the crystal's structure and ground state.", "The ground state's band edges weren't searched for again with spin–orbit coupling, so its gap with that may be too wide. The ground state's two gaps alone don't show whether spin–orbit coupling has inverted the bands."], "caution": "Some of these results are doubtful; see the notes after them.", "structure": {"cell": {"a": 8.624, "b": 4.186, "c": 14.919}, "sites": [["Sr", "4c", 0.0916, 0.25, 0.1743], ["Te", "4c", 0.3311, 0.25, 0.9357], ["Se", "4c", 0.1867, 0.25, 0.7819], ["Se", "4c", 0.3603, 0.25, 0.4996], ["Se", "4c", 0.4711, 0.25, 0.1231]], "relaxed_in": "r²SCAN+rVV10", "starting_structure": "a calculated one from the Alexandria database"}, "values": {"electronic_permittivity": null, "refractive_index": null, "principal_refractive_indices": null, "birefringence": null, "reflectance_below_the_gap": null, "electronic_polarisability_Å3_per_formula_unit": null, "electronic_permittivity_tensor": null, "born_charges_e": null}, "ground_state": {"method": "r²SCAN+rVV10", "program": "dft", "energy_above_hull_meV_per_atom": 23, "magnetic_order": "none"}, "notes_on_the_results": {"notes": ["The numbers that follow are only as calculated, and are too unsure to count as results. The response to a field didn't converge with the k-points of our usual mesh, and no finer one was run.", "Electronic permittivity ε∞, with the ions held: 14.53 along a, 23.26 along b and 10.63 along c, with a mean of 16.14. Well below the gap and above the vibrations, the mean gives a refractive index of 4.017, and the birefringence is 1.563.", "Born charges in e, as means over directions: Sr +3.05 (principal values +2.14, +3.33 and +3.68), Te +7.64 (principal values +3.74, +5.81 and +13.37), Se1 −2.01 (principal values −3.55, −1.42 and −1.06), Se2 −3.99 (principal values −7.44, −3.18 and −1.35), Se3 −4.69 (principal values −7.01, −4.15 and −2.90).", "Where the gap without exact exchange is narrow or closed, as it is here, HSE06's electronic permittivity can be far off.", "Spin–orbit coupling may invert the bands, and these values, which leave it out, could then be far off.", "The structure's stability wasn't tested in HSE06. In r²SCAN+rVV10 a vibration at Γ is imaginary, at 52i cm⁻¹.", "The remaining notes are on the crystal's structure and ground state.", "The crystal lies 23 meV per atom above another structure of this formula, one built by analogy with a form of SrBiSe₃, in space group P2_12_12_1.", "In r²SCAN+rVV10, a gap as narrow as this crystal's is often half the real one, or less."]}, "run_times": {"this_property": ["HSE06 single point (20 atoms, 16 k-points): 75 s on 16 vCPUs (Intel Xeon).", "HSE06 DFPT permittivity and Born charges with their ground state (20 atoms, 16 k-points): 39 min on 32 vCPUs (Intel Xeon).", "Together these used 21 vCPU-hours."]}}